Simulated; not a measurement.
{"step": "Rh(CH2CHCHCH2)(Cp)* + O* → Rh(cyclo[CCHCHCHCH])(CH2CHCHCH2)* + OH*", "covered_by": "O*, 14 in the cell, or 7.9 a nm²", "abbreviations": {"Cp": "cyclopentadienyl, C5H5"}, "face": "Rh(211)", "about": "Part of a network of reactions for the thermal atomic layer deposition of Rh on itself. The slab was cut from the crystal at rev-vdW-DF2's lattice (a = 3.811 Å), and is 8.4 Å thick, with its lowest 50% of atoms held. It has (111) terraces three atoms wide, between (100) steps. In rev-vdW-DF2's tests of this slab with Cl, CO and an adatom, a finer k-mesh than the energies' moved an energy of adsorption by up to 0.02 eV (1.3%), a wider cell (where the site was the same) by 0.006 eV (0.4%), and more held layers by 0.03 eV (1.7%), where the percentages are of those energies' mean size. The clean slab has no moment in rev-vdW-DF2, but r²SCAN+rVV10 has a magnetic state that is 2 meV an atom lower, which isn't used.", "method": "Plane-wave PAW DFT in our DFT code. rev-vdW-DF2 made the structures and vibrations, from starts that learned potentials proposed, and r²SCAN+rVV10, optB88-vdW and RPBE are single points on those structures. optB88-vdW is close kin to rev-vdW-DF2, so their agreement shows little. RPBE has no dispersion, so it binds large fragments too weakly, to the slab and to each other. A star marks what is adsorbed. Energies are electronic, with no zero-point energy unless they say so. PET-MAD ran with D3 dispersion. The slab is Rh120, with its lowest 60 atoms held, in a cell of 1.78 nm² by 27.5 Å, with a dipole correction. Its k-mesh is 2×2 shifted for structures and 2×2 shifted for energies, which are extrapolated from a Gaussian smearing of 0.2 eV. Each energy had a search for lower electronic states. rev-vdW-DF2's also tested for a magnet, and the other methods have spin only where it found one. In a bond or a structure the slab's atoms are marked (s) and the layer's (l), and z is from the slab's highest atom under the layer alone. Atoms count as bonded within 1.22 times the sum of their covalent radii plus 0.1 Å, and hollows of different stacking aren't told apart. Wavenumbers are with the slab held still, so by the reduced mass the stretch of a bond to one of its atoms is too low, by up to about half where that atom is much the lighter. The layer is held still too, so the stretch of a heavy atom's bond to one of its light atoms can be several times too low. The layer's copies are spectators, and whatever the equation names is added to them. Every structure has that same count, which stay whole on the slab but are arranged anew, and its energy is taken against the layer alone, as its own search arranged it, which needn't be the lowest way. What is added can squeeze the spectators into the rest of a small cell, which can cost more than on a wide face at this coverage. Only a metal atom that is added, bare or in a complex, may bond to spectators, and not if one of its ligands is their like. Any other bond to one counts as another species, and so as another step. Whether such a layer would form, or last at a process's temperature, isn't tested here. Each reactant and product is at its lowest found, in a cell of its own with the whole layer. But Rh(CH2CHCHCH2)(Cp)* was sought by landing the free molecule, so a lower form may lie behind a barrier. A path may pass through such a form, and the values still count from the given one.", "the_layer_alone_in_rev-vdW-DF2": {"copies_by_their_bonds": {"O to 3 Rh": 13, "O to 2 Rh": 1}}, "search": "The learned potential PET-MAD began 18 scans and 40 guesses with the bonds half made, tried tops in 112 further arrangements of the spectators, and refined the lowest. DFT tried 1 of its lowest paths, and a lower one may exist. Moves between sites, of the spectators too, are taken to be faster than the step.", "known_errors": ["Against 15 barriers of small molecules on Ru, Rh, Ir and NiAl, derived from measurements (three are those of functionals that match molecular beams, one of them RPBE), the mean absolute error was 0.41 eV (46% of the mean size) in rev-vdW-DF2, 0.50 (55%) in r²SCAN+rVV10, 0.35 (39%) in optB88-vdW and 0.16 (18%) in RPBE. On average rev-vdW-DF2 put the 7 from the gas 0.56 eV (77%) too low, the 5 splittings on the surface 0.29 eV (31%) too low and the 3 recombinations 0.28 eV (22%) too high. In rev-vdW-DF2, 29 differences between them of over 0.2 eV (0.87 on average) were 58% off, and 86% had the right sign. So rev-vdW-DF2 missed our pass mark (0.2 eV and 25%, with differences under 50% off and 85% right in sign). RPBE met it. Trends between faces are barely tested. No measured case had a halogen, a precursor or a large ligand, or was on Mo or a silicide.", "In all 26 whole reactions that were checked against tabulated enthalpies (of metal halides, carbonyls and RuO₄), all four methods put the way from the gaseous precursor to the film too far uphill, by a mean 1.6 to 1.9 eV a molecule (47% to 57% of the mean size). Their spread doesn't show this error, and how it's shared among the steps is unknown.", "That check is of clean faces. Among spectators only two values were checked, water's binding among O on Ru and CO's barrier to burning among O on Rh (with 0.44 of a layer, against the measured 0.5), and the mean absolute error was 0.18 eV (20% of the mean size) in rev-vdW-DF2, 0.33 (37%) in r²SCAN+rVV10, 0.18 (21%) in optB88-vdW and 0.27 (30%) in RPBE. These are too few for a pass.", "A lower arrangement may exist. A fragment that is no step's reactant has seldom had such a start.", "Of 161 random states and tops on covered faces, a search twice as long from another seed found one lower by over 0.1 eV for 29 (18%), by 1.12 eV at most, and only a higher one for 25. It found one for 1 of the 2 that had none.", "In 14 random cases with no spin in the narrower cells, VASP's r²SCAN+rVV10 gave the saddles' heights over their two ends within 0.008 eV of this program's on average (1.0% of their mean size), and 0.04 eV at worst."], "outcome": "The top is a saddle that was converged on DFT's forces, with a negative curvature along its mode. DFT relaxations from its two sides gave the structures before and after it. Those could stop at 0.05 eV/Å, so either may be a shelf and no true minimum.", "top_above_the_reactants_eV": {"covered": {"rev-vdW-DF2": 1.9, "r²SCAN+rVV10": 1.8, "optB88-vdW": 1.86, "RPBE": 1.88, "range": "0.10 eV, 5% of their mean size (0.10 eV without RPBE)"}, "clean": {"rev-vdW-DF2": 1.64, "r²SCAN+rVV10": 1.67, "optB88-vdW": 1.67, "RPBE": 1.72}}, "rise_of_the_top_from_the_clean_face_eV": {"rev-vdW-DF2": 3.04, "r²SCAN+rVV10": 3.01, "optB88-vdW": 2.78, "RPBE": 3.22, "range": "0.44 eV, 15% of their mean size (0.26 eV without RPBE)", "signs": "agree"}, "rates": {"about": "By transition-state theory, at kT/h over the highest in free energy of the top and the two sides, with no tunnelling, diffusion or count of equivalent paths. Where two fragments meet, a constant is per site, and is to be multiplied by both coverages. The adsorbate's atoms vibrate harmonically on a rigid slab, with imaginary modes and those under 50 cm⁻¹ raised to that, which understates the entropy of what is loosely bound. They leave out the layer's own vibrations and the entropy of its arrangements. The products apart have no energy here, so no rise to them is counted.", "°C": [200, 300, 400], "forward": {"rev-vdW-DF2_zero_point_change_to_the_top_eV": -0.12, "rev-vdW-DF2_prefactor_over_the_top_at_300_°C_per_s": "8.9e+12", "log10_rate_constant_per_s": {"rev-vdW-DF2": [-6.0, -2.6, -0.3], "r²SCAN+rVV10": [-4.9, -1.7, 0.5], "optB88-vdW": [-5.6, -2.3, 0.0], "RPBE": [-5.8, -2.5, -0.2], "range": [1.1, 0.9, 0.8], "range_without_RPBE": [1.1, 0.9, 0.8]}}}, "in_rev-vdW-DF2": {"apart": {"Rh(CH2CHCHCH2)(Cp)*": "Rh to 5 Rh; C to 1 Rh (×5)", "O*": "O to 3 Rh"}, "along_the_path": {"before": {"eV_against_the_top_on_the_structures_mesh": -0.6, "parting_C14–H15_Å": 1.08, "forming_H15–O22_Å": 2.24, "bonded": "Rh to 3 Rh; C to 1 Rh (×3); O to 2 Rh"}, "top": {"eV_against_the_top_on_the_structures_mesh": 0.0, "parting_C14–H15_Å": 1.25, "forming_H15–O22_Å": 1.33, "bonded": "Rh to 3 Rh; C to 1 Rh (×4); O to 2 Rh"}, "after": {"eV_against_the_top_on_the_structures_mesh": -0.61, "parting_C14–H15_Å": 1.94, "forming_H15–O22_Å": 0.99, "bonded": "Rh to 3 Rh; C to 1 Rh (×3); O to 2 Rh"}}, "at_the_top": {"bonds_to_the_slab_Å": {"Rh1–Rh(s)": [2.51, 2.73, 2.88], "C2–Rh(s)": [2.17], "C5–Rh(s)": [2.19], "C7–Rh(s)": [2.26], "C14–Rh(s)": [2.22], "O22–Rh(s)": [1.94, 1.95]}, "own_bonds_Å": {"C2–C5": 1.41, "C5–C7": 1.47, "Rh1–C9": 2.09, "C7–C9": 1.45, "Rh1–C12": 2.16, "Rh1–C14": 2.21, "C12–C14": 1.47, "C14–H15": 1.25, "Rh1–C16": 2.17, "C14–C16": 1.47, "Rh1–C18": 2.21, "C16–C18": 1.43, "Rh1–C20": 2.24, "C12–C20": 1.42, "C18–C20": 1.43}, "bader_charge_e": -0.2, "bader_charges_e": {"Rh1": 0.4, "C2": -0.1, "C5": -0.06, "C7": -0.07, "C9": -0.11, "C12": -0.07, "C14": -0.26, "C16": -0.07, "C18": -0.07, "C20": -0.07, "O22": -0.77}, "work_function_eV": {"the_layer_alone": 5.82, "with_it": 4.86}, "wavenumbers_cm-1": "977i 74 86 106 124 138 151 161 168 186 241 248 304 321 333 363 409 417 466 516 538 539 573 669 724 733 781 796 800 847 856 886 893 897 903 912 972 977 1011 1021 1042 1058 1071 1082 1145 1184 1220 1254 1313 1332 1373 1375 1386 1411 1412 1466 2983 2998 3031 3036 3061 3123 3124 3133 3144 3159", "to_the_nearest_spectators_Å": ["H17–O(l) 2.35", "H6–O(l) 2.37", "O22–O(l) 2.54"], "structure_Å": "Rh1 0.00 0.00 1.78; C2 1.47 -3.41 1.99; H3 1.68 -4.41 2.37; H4 0.46 -3.03 2.16; C5 2.54 -2.52 1.74; H6 3.56 -2.92 1.78; C7 2.45 -1.06 1.70; H8 3.34 -0.58 1.26; C9 1.82 -0.30 2.77; H10 2.26 0.69 2.94; H11 1.60 -0.85 3.69; C12 -1.87 0.98 2.26; H13 -2.06 2.04 2.09; C14 -2.15 -0.08 1.29; H15 -3.35 -0.04 0.94; C16 -1.73 -1.30 1.98; H17 -1.81 -2.31 1.57; C18 -1.27 -0.98 3.30; H19 -0.90 -1.69 4.03; C20 -1.39 0.43 3.48; H21 -1.13 0.99 4.38; O22 -4.64 -0.05 1.27; Rh(s) -1.34 0.09 -0.76; Rh(s) 0.72 1.87 -0.07; Rh(s) 1.29 -0.80 -0.22; Rh(s) 1.84 -3.38 -0.15; Rh(s) -5.87 1.10 0.30; Rh(s) -5.55 -1.51 0.37; O(l) -1.49 -3.99 -0.03; O(l) 4.86 -2.51 -0.16; O(l) -7.12 -0.38 0.86"}}, "notes": ["Some of the clean face's values are from a cell of another width.", "The two faces' tops are bound in unlike ways, so their difference includes a change of path."], "notes_on_the_results": {"doubts": ["The top, with the layer, moves an atom of the slab by about 0.9 Å, so it doesn't simply lie on the face as that was cut."]}, "run_times": ["a search for a fragment's layers with the learned potential PET-MAD (160 atoms): 5,590 s on 16 vCPUs (Intel Xeon).", "anneals by molecular dynamics, and relaxations with a learned potential, and not DFT (134 atoms): 45 s on one shared H100.", "relaxations with a learned potential, and not DFT (134 atoms): 1 s on one shared H100.", "rev-vdW-DF2 relaxation of a slab in our DFT code, 5 runs (134 atoms): 206 to 1,100 s each on 16 vCPUs (AMD EPYC, Intel Xeon).", "rev-vdW-DF2 single point on a slab in our DFT code, with a search for lower electronic states, 4 runs (134 to 156 atoms): 84 to 706 s each on 16 vCPUs (AMD EPYC).", "a search for a fragment's poses with the learned potential PET-MAD (141 atoms): 1,648 s on 16 vCPUs (AMD EPYC).", "a search for a step's saddles with the learned potential PET-MAD, 2 runs (142 to 156 atoms): 3,409 to 5,585 s each on 16 vCPUs (AMD EPYC).", "a search for a fragment's poses among spectators with the learned potential PET-MAD (155 atoms): 2,344 s on 16 vCPUs (AMD EPYC).", "rev-vdW-DF2 search for a saddle and its ends in our DFT code, with the learned potential PET-MAD choosing the steps (156 atoms): 1,770 s on 16 vCPUs (AMD EPYC).", "r²SCAN+rVV10 single point on a slab in our DFT code, with a search for lower electronic states, 2 runs (134 to 156 atoms): 403 to 945 s each on 16 vCPUs (AMD EPYC, Intel Xeon).", "optB88-vdW single point on a slab in our DFT code, with a search for lower electronic states, 2 runs (134 to 156 atoms): 98 to 474 s each on 16 vCPUs (AMD EPYC, Intel Xeon).", "RPBE single point on a slab in our DFT code, with a search for lower electronic states, 2 runs (134 to 156 atoms): 69 to 90 s each on 16 vCPUs (AMD EPYC).", "rev-vdW-DF2 force constants of an adsorbate by finite differences in our DFT code, 4 runs (156 atoms): 1,712 to 4,722 s each on 16 vCPUs (AMD EPYC, Intel Xeon)."]}